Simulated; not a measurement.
{"material": "amorphous Si₅₅Ca₃₆Mg₉ oxide", "nominal_atomic_percent": {"Ca": 14.12, "Mg": 3.53, "O": 60.78, "Si": 21.57}, "how_its_cells_were_made": "The learned potential PET-MAD-S 1.6 cooled 6 melts of about 100 atoms (starting temperature 3500 to 4100 K) at 76 to 91 K/ps, with its pressure corrected to DFT's, to 45% of their starting temperature, and then to 300 K in a few ps. VASP, in r²SCAN+rVV10 without spin, then relaxed each glass's atoms and volume at 0 K. Springs kept the hot anions from pairing. So fast a quench leaves more disorder than a real glass has, and the composition may really crystallise or unmix.", "cell": "Number 4 of 6. One cell's values scatter about the glass's.", "atoms_in_the_cell": {"Ca": 14, "Mg": 3, "O": 61, "Si": 22}, "structure": {"method": "A learned potential's quench, last relaxed in r²SCAN+rVV10 by our DFT code.", "cubic_cell_side_angstrom": 10.981, "positions_angstrom": {"Ca": [[9.32, 6.1, 8.11], [6.68, 10.91, 2.79], [9.44, 1.62, 4.98], [4.04, 2.33, 10.91], [2.41, 0.9, 3.76], [0.26, 9.99, 6.16], [1.15, 6.76, 4.35], [1.68, 3.56, 7.42], [6.9, 4.76, 10.31], [5.6, 1.68, 6.47], [3.91, 8.66, 4.64], [4.36, 7.91, 8.62], [4.38, 5.24, 5.47], [9.94, 1.97, 8.35]], "Mg": [[2.63, 3.86, 2.35], [8.96, 1.68, 0.9], [4.97, 5.7, 2.47]], "O": [[2.22, 0.86, 10.52], [0.04, 2.94, 5.89], [8.36, 8.88, 3.22], [10.36, 8.14, 4.93], [8.31, 3.88, 3.61], [2.04, 4.65, 5.39], [0.15, 0.01, 4.17], [8.38, 3.48, 0.93], [9.34, 10.95, 7.1], [4.4, 4.03, 3.54], [4.55, 6.74, 3.99], [2.33, 8.31, 2.97], [6.69, 5.19, 1.79], [1.33, 2.93, 3.53], [6.08, 2.63, 10.1], [10.47, 1.38, 10.68], [0.94, 9.74, 9.91], [5.94, 9.8, 4.64], [3.74, 6.89, 0.89], [9.81, 7.14, 1.69], [4.93, 1.47, 4.35], [9.26, 0.95, 2.7], [4.74, 5.89, 9.62], [10.86, 5.16, 0.32], [6.02, 4.04, 6.64], [5.94, 8.74, 10.18], [0.9, 0.73, 1.82], [1.27, 7.5, 0.68], [8.18, 4.14, 8.41], [5.24, 0.26, 10.21], [8.58, 4.9, 6.06], [1.98, 5.74, 2.44], [7.88, 8.4, 5.83], [5.31, 8.17, 6.66], [2.28, 5.09, 10.16], [7.4, 0.65, 0.56], [3.02, 10.46, 8.32], [7.67, 0.87, 8.94], [8.46, 6.49, 4.06], [10.62, 4.96, 4.29], [3.49, 9.43, 10.58], [2.57, 10.78, 5.77], [5.18, 9.89, 1.62], [6.69, 10.4, 7.06], [0.35, 3.58, 9.19], [0.54, 5.75, 7.4], [1.45, 3.03, 0.57], [7.94, 2.32, 6.45], [0.99, 0.97, 7.59], [4.1, 4.4, 0.85], [7.75, 6.82, 9.67], [0.09, 8.3, 7.76], [8.12, 8.78, 0.56], [10.43, 7.42, 10.05], [2.26, 7.58, 6.2], [2.01, 7.5, 8.88], [3.45, 1.94, 7.28], [10.33, 9.7, 1.78], [8.24, 9.28, 8.93], [6.4, 2.57, 2.49], [3.74, 2.01, 2.12]], "Si": [[6.41, 9.13, 6.0], [10.85, 6.75, 0.53], [2.41, 7.19, 1.85], [0.61, 8.3, 9.33], [7.45, 3.85, 2.17], [10.61, 0.06, 2.67], [6.66, 1.15, 10.23], [1.3, 7.13, 7.37], [4.89, 2.54, 3.16], [5.03, 9.82, 0.07], [0.91, 1.47, 0.37], [2.51, 0.62, 7.17], [7.59, 3.83, 6.93], [2.43, 10.39, 9.81], [8.81, 8.0, 4.56], [0.94, 4.23, 10.5], [9.0, 5.05, 4.49], [7.55, 8.33, 10.08], [9.13, 8.62, 1.79], [8.05, 10.58, 7.96], [0.8, 3.82, 4.76], [3.73, 5.58, 10.81]]}}, "density": {"method": "The volume that VASP's r²SCAN+rVV10 gave after the learned potential's quench.", "known_error": "It was 4% from the measured density (root mean square) in 45 oxide glasses and dense films.", "g_per_cm3": 2.79}, "thermal_conductivity": {"method": "Calculated by the harmonic theory of Allen and Feldman, in r²SCAN+rVV10 without spin, by our plane-wave PAW DFT code. That relaxed the cell's atoms again at its volume, to 0.003 eV/Å, and found its force constants by perturbation theory, at 500 eV and Γ. They were interpolated to 4×4×4 wavevectors, with the long-ranged forces of the Born charges. A mode's diffusivity sums its couplings to the others by the heat flux, and we gave that sum's delta function a Gaussian's standard deviation of 1.3 meV, which is four spacings of the lower half of the modes. The modes have Bose–Einstein statistics, and the structure is frozen at every temperature. Anharmonicity, the long free paths of sound waves, any electrons' heat and a film's interfaces are left out.", "known_error": "It usually reads low, and it failed its check on films. For about 55 bulk oxide glasses at room temperature, it gave a median 0.8 of the measured value, and 0.65 to 1.1 for eight in ten. About a quarter of those were measured as diffusivities, which we multiplied by our own heat capacities. For 19 oxide and nitride films the median was 0.8 too, but that range was 0.5 to 1.6, and it predicted the changes between one laboratory's films no better than assuming none. In–Zn and In–Ga–Zn oxides read 0.45 to 0.75, and no oxide of Hf or Zr could be checked. Other temperatures are nearly unchecked, and the cold values can be much lower still, as Si₃N₄'s was at 100 K.", "at_300_k_w_per_m_k": 0.827, "along_x_y_and_z_at_300_k_w_per_m_k": [0.823, 0.812, 0.846], "by_temperature_w_per_m_k": {"100 K": 0.452, "150 K": 0.61, "200 K": 0.71, "250 K": 0.778, "300 K": 0.827, "400 K": 0.892, "500 K": 0.931, "600 K": 0.956}}, "dielectric_response": {"method": "Perturbation theory in r²SCAN+rVV10 by our DFT code, on a shifted 2×2×2 mesh, with the ions' part from the harmonic modes at Γ. One soft mode can dominate that part in a cell.", "known_error": "These weren't themselves checked against measurements. In 356 oxide cells both constants were a median 2% above those of a method in VASP, whose static constant erred by about 25% against measured oxides. That one was 1.6 to 1.8 times too high for five of nine films with much La or Zr, and only 0.4 to 0.6 of the four highest measured constants, those of Nb₂O₅, SrTa₂O₆, LaLuO₃ and a bismuth borate.", "electronic_dielectric_constant": 2.64, "static_dielectric_constant": 9.11, "mean_born_charges_e": {"Ca": 2.36, "Mg": 1.93, "O": -1.74, "Si": 3.06}}, "run_times": ["r²SCAN+rVV10 relaxation, perturbation theory with a field and Allen–Feldman sums in our DFT code (100 atoms): 441 s on 16 vCPUs (AMD EPYC)."]}